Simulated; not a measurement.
{"series": "Core levels after a step on several surfaces: first Et is adsorbed alone; and in this step it breaks at its C–H bond", "what_changes": "the surface", "about": "These values are gathered from the members' own records, and the series may have further members that aren't given here. A pair of members is compared in the methods that have both. The methods disagree on it if two put it in opposite orders, each by more than any stated margin, and it's otherwise too close to tell if one is within that margin. Signs are counted likewise. A percentage is null where the mean size is within the margin. Agreement between methods doesn't show that they're right.", "quantities": [{"quantity": "C 1s binding energy from the Fermi level, in eV", "methods_and_checks": ["Plane-wave PAW DFT in VASP 6.6.1, as the difference of total energies with and without a core hole, corrected on a surface for the hole's periodic images. Each functional takes the same structure, which r²SCAN+rVV10 in our DFT code relaxed, mostly from a learned potential's proposal. Each element's binding energies are tied to one measured line, so the functionals' agreement on their size shows little, and it's their changes between members that test them. The runs have a frozen core, and on our test molecules r²SCAN's 2p shifts of Al, Si, P and S were on average 6 to 7% larger than all-electron PySCF's, by up to 0.6 eV, and some metals' were off by as large a share or more. A small shift whose initial- and final-state parts nearly cancel can be off by a larger one. A member with unlike atoms of an element gives the sort that its note names. Unless the quantity names an element, that atom can be of another element from one member to the next, as the one that binds comes first. Outside metals each face has its own zero, its vacuum level, so a change of binding energy between faces includes that of their potentials, and spectra wouldn't show it as it stands. Members can differ in their site and coverage, and their own records have the known errors."], "members": [{"member": "bare Al(111)", "note": "1s of C in C2H4, bonded to 2 H and C, and to Al of the surface; its sort is unchecked against measurements", "r²SCAN": 283.06, "RPBE": 283.16, "PBEsol": 283.29}, {"member": "bare Cu(111)", "note": "1s of C in C2H4, bonded to 2 H and C, and to Cu of the surface", "r²SCAN": 284.01, "RPBE": 284.0, "PBEsol": 284.04}, {"member": "bare Ir(111)", "note": "1s of C in C2H4, bonded to 2 H and C, and to Ir of the surface", "r²SCAN": 282.95, "RPBE": 283.06, "PBEsol": 283.12}, {"member": "bare Mo(110)", "note": "1s of C in C2H4, bonded to 2 H and C, and to 3 Mo of the surface", "r²SCAN": 284.33, "RPBE": 284.4, "PBEsol": 284.5}, {"member": "bare Pt(111)", "note": "1s of C in C2H4, bonded to 2 H and C, and to Pt of the surface; its own record has a doubt", "r²SCAN": 283.3, "RPBE": 283.37, "PBEsol": 283.4}, {"member": "bare Rh(111)", "note": "1s of C in C2H4, bonded to 2 H and C, and to Rh of the surface", "r²SCAN": 283.75, "RPBE": 283.76, "PBEsol": 283.77}, {"member": "bare Ru(0001)", "note": "1s of C in C2H4, bonded to 2 H and C, and to 2 Ru of the surface", "r²SCAN": 284.31, "RPBE": 284.34, "PBEsol": 284.42}, {"member": "bare Ta(110)", "note": "1s of C in C2H4, bonded to 2 H and C, and to 2 Ta of the surface", "r²SCAN": 284.07, "RPBE": 284.15, "PBEsol": 284.23}, {"member": "bare W(110)", "note": "1s of C in C2H4, bonded to 2 H and C, and to 3 W of the surface; its sort is unchecked against measurements", "r²SCAN": 284.58, "RPBE": 284.66, "PBEsol": 284.75}], "agreement": {"margin": 0.1, "all methods": {"on_each_member's_sign": {"agree": 9, "disagree": 0}, "on_each_pair's_order": {"agree": 33, "disagree": 0, "too_close_to_tell": 3}}, "RPBE against r²SCAN": {"on_each_member's_sign": {"agree": 9, "disagree": 0}, "on_each_pair's_order": {"agree": 33, "disagree": 0, "too_close_to_tell": 3}, "mean_difference": 0.06, "mean_absolute_difference_as_percent_of_the_mean_size": 0.0, "mean_absolute_difference_in_changes_between_members_as_percent_of_their_mean_size": 6.8}, "PBEsol against r²SCAN": {"on_each_member's_sign": {"agree": 9, "disagree": 0}, "on_each_pair's_order": {"agree": 34, "disagree": 0, "too_close_to_tell": 2}, "mean_difference": 0.129, "mean_absolute_difference_as_percent_of_the_mean_size": 0.0, "mean_absolute_difference_in_changes_between_members_as_percent_of_their_mean_size": 11.5}}}, {"quantity": "shift from the substrate's own line, of a surface atom that the species has changed, in eV", "methods_and_checks": ["Plane-wave PAW DFT in VASP 6.6.1, as the difference of total energies with and without a core hole, corrected on a surface for the hole's periodic images. Each functional takes the same structure, which r²SCAN+rVV10 in our DFT code relaxed, mostly from a learned potential's proposal. Each element's binding energies are tied to one measured line, so the functionals' agreement on their size shows little, and it's their changes between members that test them. The runs have a frozen core, and on our test molecules r²SCAN's 2p shifts of Al, Si, P and S were on average 6 to 7% larger than all-electron PySCF's, by up to 0.6 eV, and some metals' were off by as large a share or more. A small shift whose initial- and final-state parts nearly cancel can be off by a larger one. A member with unlike atoms of an element gives the sort that its note names. Unless the quantity names an element, that atom can be of another element from one member to the next, as the one that binds comes first. Outside metals each face has its own zero, its vacuum level, so a change of binding energy between faces includes that of their potentials, and spectra wouldn't show it as it stands. Members can differ in their site and coverage, and their own records have the known errors."], "members": [{"member": "bare Al(111)", "note": "2p3/2 of surface Al bonded to 4 Al, and to C of the species; its sort is unchecked against measurements", "r²SCAN": -0.04, "RPBE": 0.02, "PBEsol": 0.02}, {"member": "bare Cu(111)", "note": "2p3/2 of surface Cu bonded to 9 Cu, and to 2 C of the species", "r²SCAN": 0.19, "RPBE": 0.18, "PBEsol": 0.18}, {"member": "bare Ir(111)", "note": "4f7/2 of surface Ir bonded to 9 Ir, and to C of the species", "r²SCAN": -0.37, "RPBE": -0.36, "PBEsol": -0.35}, {"member": "bare Mo(110)", "note": "3d5/2 of surface Mo bonded to H and 10 Mo, and to 2 C of the species", "r²SCAN": -0.01, "RPBE": -0.03, "PBEsol": -0.04}, {"member": "bare Pt(111)", "note": "4f7/2 of surface Pt bonded to 9 Pt, and to C of the species; its own record has a doubt", "r²SCAN": 0.34, "RPBE": 0.27, "PBEsol": 0.24}, {"member": "bare Rh(111)", "note": "3d5/2 of surface Rh bonded to 9 Rh, and to 2 C of the species", "r²SCAN": 0.03, "RPBE": -0.01, "PBEsol": -0.04}, {"member": "bare Ru(0001)", "note": "3d5/2 of surface Ru bonded to H and 9 Ru, and to 2 C of the species", "r²SCAN": -0.05, "RPBE": -0.04, "PBEsol": -0.04}, {"member": "bare Ta(110)", "note": "4f7/2 of surface Ta bonded to H and 10 Ta, and to C of the species", "r²SCAN": 0.6, "RPBE": 0.56, "PBEsol": 0.55}, {"member": "bare W(110)", "note": "4f7/2 of surface W bonded to H and 10 W, and to 2 C of the species; its sort is unchecked against measurements", "r²SCAN": 0.0, "RPBE": 0.0, "PBEsol": -0.01}], "agreement": {"margin": 0.1, "all methods": {"on_each_member's_sign": {"agree": 4, "disagree": 0, "too_close_to_tell": 5}, "on_each_pair's_order": {"agree": 25, "disagree": 0, "too_close_to_tell": 11}}, "RPBE against r²SCAN": {"on_each_member's_sign": {"agree": 4, "disagree": 0, "too_close_to_tell": 5}, "on_each_pair's_order": {"agree": 25, "disagree": 0, "too_close_to_tell": 11}, "mean_difference": -0.0111, "mean_absolute_difference_as_percent_of_the_mean_size": 16.0, "mean_absolute_difference_in_changes_between_members_as_percent_of_their_mean_size": 14.2}, "PBEsol against r²SCAN": {"on_each_member's_sign": {"agree": 4, "disagree": 0, "too_close_to_tell": 5}, "on_each_pair's_order": {"agree": 25, "disagree": 0, "too_close_to_tell": 11}, "mean_difference": -0.02, "mean_absolute_difference_as_percent_of_the_mean_size": 22.1, "mean_absolute_difference_in_changes_between_members_as_percent_of_their_mean_size": 18.9}}}]}